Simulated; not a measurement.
{"step": "Ni(iPr-dad)2* → Ni(CH3CH(CH3)NCHCHNC(CH3)CH3)(iPr-dad)* + H*", "covered_by": "CH3*, 6 in the cell, or 3.9 a nm²", "abbreviations": {"iPr-dad": "1,4-diisopropyl-1,4-diazabutadiene, C8H16N2"}, "face": "NiSi(111)", "about": "Part of a network of reactions for the thermal atomic layer deposition of NiSi on itself. The slab was cut from the crystal at rev-vdW-DF2's lattice (a = 5.156, b = 3.364, c = 5.600 Å), and is 8.2 Å thick, with its lowest 57% of atoms held and Ni and Si outermost. In rev-vdW-DF2 it had the lowest surface energy, by only 1 to 3%, of 39 endings of 9 low-index faces that aren't polar, each in its smallest cell, at chemical potentials midway between those of the film's equilibria with its two neighbouring solids. In rev-vdW-DF2's tests of this slab with Cl, CO and an adatom, a finer k-mesh than the energies' moved an energy of adsorption by up to 0.01 eV (0.8%), a wider cell (where the site was the same) by 0.009 eV (0.7%), and more held layers by 0.03 eV (2.3%), where the percentages are of those energies' mean size.", "method": "Plane-wave PAW DFT in our DFT code. rev-vdW-DF2 made the structures and vibrations, from starts that learned potentials proposed, and r²SCAN+rVV10, optB88-vdW and RPBE are single points on those structures. optB88-vdW is close kin to rev-vdW-DF2, so their agreement shows little. RPBE has no dispersion, so it binds large fragments too weakly, to the slab and to each other. A star marks what is adsorbed. Energies are electronic, with no zero-point energy unless they say so. PET-MAD ran with D3 dispersion. The slab is Ni56Si64, with its lowest 68 atoms held, in a cell of 1.54 nm² by 30 Å, with a dipole correction. Its k-mesh is 2×2 shifted for structures and 3×3 shifted for energies, which are extrapolated from a Gaussian smearing of 0.2 eV. Each energy had a search for lower electronic states. rev-vdW-DF2's also tested for a magnet, and the other methods have spin only where it found one. In a bond or a structure the slab's atoms are marked (s) and the layer's (l), and z is from the slab's highest atom under the layer alone. Atoms count as bonded within 1.22 times the sum of their covalent radii plus 0.1 Å, and hollows of different stacking aren't told apart. Wavenumbers are with the slab held still, so by the reduced mass the stretch of a bond to one of its atoms is too low, by up to about half where that atom is much the lighter. The layer is held still too, so the stretch of a heavy atom's bond to one of its light atoms can be several times too low. The layer's copies are spectators, and whatever the equation names is added to them. Every structure has that same count, which stay whole on the slab but are arranged anew, and its energy is taken against the layer alone, as its own search arranged it, which needn't be the lowest way. What is added can squeeze the spectators into the rest of a small cell, which can cost more than on a wide face at this coverage. Only a metal atom that is added, bare or in a complex, may bond to spectators, and not if one of its ligands is their like. Any other bond to one counts as another species, and so as another step. Whether such a layer would form, or last at a process's temperature, isn't tested here. Each reactant and product is at its lowest found, in a cell of its own with the whole layer. But Ni(iPr-dad)2* was sought by landing the free molecule, so a lower form may lie behind a barrier. A path may pass through such a form, and the values still count from the given one.", "the_layer_alone_in_rev-vdW-DF2": {"copies_by_their_bonds": {"C to 1 Si": 6}}, "search": "The learned potential PET-MAD began 18 scans and 40 guesses with the bonds half made, tried tops in 80 further arrangements of the spectators, and refined the lowest. DFT tried 3 of its lowest paths, and a lower one may exist. Moves between sites, of the spectators too, are taken to be faster than the step.", "known_errors": ["Against 15 barriers of small molecules on Ru, Rh, Ir and NiAl, derived from measurements (three are those of functionals that match molecular beams, one of them RPBE), the mean absolute error was 0.41 eV (46% of the mean size) in rev-vdW-DF2, 0.50 (55%) in r²SCAN+rVV10, 0.35 (39%) in optB88-vdW and 0.16 (18%) in RPBE. On average rev-vdW-DF2 put the 7 from the gas 0.56 eV (77%) too low, the 5 splittings on the surface 0.29 eV (31%) too low and the 3 recombinations 0.28 eV (22%) too high. In rev-vdW-DF2, 29 differences between them of over 0.2 eV (0.87 on average) were 58% off, and 86% had the right sign. So rev-vdW-DF2 missed our pass mark (0.2 eV and 25%, with differences under 50% off and 85% right in sign). RPBE met it. Trends between faces are barely tested. No measured case had a halogen, a precursor or a large ligand, or was on Mo or a silicide.", "In all 26 whole reactions that were checked against tabulated enthalpies (of metal halides, carbonyls and RuO₄), all four methods put the way from the gaseous precursor to the film too far uphill, by a mean 1.6 to 1.9 eV a molecule (47% to 57% of the mean size). Their spread doesn't show this error, and how it's shared among the steps is unknown.", "That check is of clean faces. Among spectators only two values were checked, water's binding among O on Ru and CO's barrier to burning among O on Rh (with 0.44 of a layer, against the measured 0.5), and the mean absolute error was 0.18 eV (20% of the mean size) in rev-vdW-DF2, 0.33 (37%) in r²SCAN+rVV10, 0.18 (21%) in optB88-vdW and 0.27 (30%) in RPBE. These are too few for a pass.", "A lower arrangement may exist. A fragment that is no step's reactant has seldom had such a start.", "Of 161 random states and tops on covered faces, a search twice as long from another seed found one lower by over 0.1 eV for 29 (18%), by 1.12 eV at most, and only a higher one for 25. It found one for 1 of the 2 that had none.", "In 14 random cases with no spin in the narrower cells, VASP's r²SCAN+rVV10 gave the saddles' heights over their two ends within 0.008 eV of this program's on average (1.0% of their mean size), and 0.04 eV at worst."], "outcome": "The top is a saddle that was converged on DFT's forces, with a negative curvature along its mode. DFT relaxations from its two sides gave the structures before and after it. Those could stop at 0.05 eV/Å, so either may be a shelf and no true minimum.", "top_above_the_reactants_eV": {"covered": {"rev-vdW-DF2": 0.68, "r²SCAN+rVV10": 0.21, "optB88-vdW": 0.71, "RPBE": 1.54, "range": "1.33 eV, 169% of their mean size (0.50 eV without RPBE)"}}, "top_above_the_free_molecule_eV": {"covered": {"rev-vdW-DF2": -0.22, "r²SCAN+rVV10": -0.73, "optB88-vdW": -0.52, "RPBE": 2.09, "range": "2.82 eV, 317% of their mean size (0.51 eV without RPBE)", "signs": "differ, but only by RPBE's"}, "clean": {"rev-vdW-DF2": -1.4, "r²SCAN+rVV10": -1.73, "optB88-vdW": -1.52, "RPBE": 1.25}}, "rise_of_the_top_from_the_clean_face_eV": {"rev-vdW-DF2": 1.18, "r²SCAN+rVV10": 1.01, "optB88-vdW": 1.0, "RPBE": 0.84, "range": "0.34 eV, 34% of their mean size (0.18 eV without RPBE)", "signs": "agree"}, "rates": {"about": "By transition-state theory, at kT/h over the highest in free energy of the top and the two sides, with no tunnelling, diffusion or count of equivalent paths. Where two fragments meet, a constant is per site, and is to be multiplied by both coverages. The adsorbate's atoms vibrate harmonically on a rigid slab, with imaginary modes and those under 50 cm⁻¹ raised to that, which understates the entropy of what is loosely bound. They leave out the layer's own vibrations and the entropy of its arrangements. The products apart have no energy here, so no rise to them is counted.", "°C": [200, 300, 400], "forward": {"rev-vdW-DF2_zero_point_change_to_the_top_eV": -0.17, "rev-vdW-DF2_prefactor_over_the_top_at_300_°C_per_s": "2.1e+11", "log10_rate_constant_per_s": {"rev-vdW-DF2": [5.9, 6.9, 7.6], "r²SCAN+rVV10": [10.9, 11.0, 11.1], "optB88-vdW": [5.6, 6.6, 7.4], "RPBE": [-3.3, -0.7, 1.1], "range": [14.2, 11.7, 10.0], "range_without_RPBE": [5.3, 4.4, 3.7]}}, "from_the_gas": {"about": "Of an ideal gas that is trapped at every collision, and then either leaves or takes this step, on 15 sites a nm². It assumes a free way to where the path begins, which may be a ready hole in the layer, so the real chance may be orders of magnitude lower.", "collisions_per_site_and_s_at_10_Pa": [4400.0, 4000.0, 3700.0], "log10_chance_per_collision_if_the_way_in_is_free": {"rev-vdW-DF2": [-4.2, -4.7, -5.0], "r²SCAN+rVV10": [0.0, -0.4, -1.2], "optB88-vdW": [-1.0, -2.0, -2.7], "RPBE": [-28.8, -25.0, -22.2], "range": [28.8, 24.6, 21.0], "range_without_RPBE": [4.2, 4.3, 3.8]}}}, "in_rev-vdW-DF2": {"apart": {"Ni(iPr-dad)2*": "it lies clear of the slab"}, "along_the_path": {"before": {"eV_against_the_top_on_the_structures_mesh": -0.41, "parting_C44–H45_Å": 1.11, "bonded": "C to 1 Si"}, "top": {"eV_against_the_top_on_the_structures_mesh": 0.0, "parting_C44–H45_Å": 1.54, "bonded": "C to 1 Si; H to 1 Si"}, "after": {"eV_against_the_top_on_the_structures_mesh": -0.24, "parting_C44–H45_Å": 2.4, "bonded": "C to 1 Si; H to 1 Si"}}, "at_the_top": {"bonds_to_the_slab_Å": {"C41–Si(s)": [2.03], "H45–Si(s)": [1.64]}, "own_bonds_Å": {"C2–C6": 1.53, "C6–C8": 1.53, "Ni1–N12": 1.93, "C6–N12": 1.47, "N12–C13": 1.32, "C13–C15": 1.41, "Ni1–N17": 1.9, "C15–N17": 1.33, "N17–C18": 1.47, "C18–C20": 1.53, "C18–C24": 1.53, "C28–C32": 1.53, "C32–C34": 1.53, "Ni1–N38": 1.92, "C32–N38": 1.48, "N38–C39": 1.29, "C39–C41": 1.47, "Ni1–N43": 1.93, "C41–N43": 1.45, "N43–C44": 1.35, "C44–C46": 1.51, "C44–C50": 1.51}, "bader_charge_e": -0.58, "bader_charges_e": {"Ni1": 0.88, "C2": 0.02, "C6": 0.36, "C8": 0.03, "N12": -1.07, "C13": 0.49, "C15": 0.47, "N17": -1.06, "C18": 0.34, "C20": 0.02, "C24": 0.02, "C28": 0.02, "C32": 0.34, "C34": 0.01, "N38": -1.12, "C39": 0.59, "C41": -0.18, "N43": -1.06, "C44": 0.49, "C46": 0.03, "C50": 0.0}, "work_function_eV": {"the_layer_alone": 4.24, "with_it": 3.2}, "moment_of_the_cell_μB": 0.85, "wavenumbers_cm-1": "647i 40 45 49 59 68 74 75 82 85 96 99 102 122 140 153 164 170 178 186 206 218 225 227 236 242 242 252 255 267 278 288 293 304 308 335 354 386 393 398 407 429 445 448 474 509 534 563 571 602 609 628 687 692 757 819 820 828 837 844 846 871 898 900 902 904 920 922 922 931 942 953 973 993 1012 1013 1047 1059 1090 1092 1100 1104 1107 1135 1136 1149 1153 1155 1216 1227 1251 1263 1268 1286 1295 1304 1312 1323 1332 1339 1342 1344 1349 1352 1362 1365 1366 1385 1402 1415 1417 1429 1430 1433 1433 1434 1436 1443 1444 1446 1447 1453 1454 1456 1460 1489 1498 1575 2850 2897 2905 2925 2925 2929 2940 2942 2942 2945 2947 2947 2981 2992 3002 3003 3006 3012 3012 3013 3015 3018 3019 3019 3022 3031 3031 3035 3043 3054 3073", "to_the_nearest_spectators_Å": ["H48–H(l) 2.14", "H42–H(l) 2.16", "H19–H(l) 2.24"], "structure_Å": "Ni1 0.00 0.00 4.22; C2 -2.26 0.12 7.71; H3 -3.33 0.28 7.92; H4 -1.69 0.47 8.58; H5 -2.08 -0.95 7.59; C6 -1.86 0.89 6.44; H7 -2.53 0.57 5.62; C8 -2.04 2.40 6.62; H9 -1.41 2.78 7.44; H10 -3.09 2.64 6.84; H11 -1.75 2.93 5.70; N12 -0.50 0.57 5.99; C13 0.53 0.72 6.81; H14 0.42 1.05 7.85; C15 1.78 0.39 6.25; H16 2.71 0.47 6.81; N17 1.73 -0.05 4.99; C18 2.98 -0.51 4.35; H19 2.74 -0.58 3.27; C20 4.15 0.46 4.51; H21 3.88 1.48 4.21; H22 4.99 0.14 3.88; H23 4.52 0.49 5.55; C24 3.33 -1.90 4.88; H25 4.23 -2.29 4.39; H26 3.52 -1.86 5.97; H27 2.50 -2.60 4.70; C28 -0.73 -3.16 4.79; H29 -0.27 -3.59 3.89; H30 0.04 -2.57 5.31; H31 -1.04 -3.99 5.44; C32 -1.93 -2.29 4.45; H33 -2.32 -1.87 5.40; C34 -3.05 -3.08 3.78; H35 -3.98 -2.49 3.71; H36 -2.78 -3.39 2.76; H37 -3.27 -3.98 4.37; N38 -1.47 -1.11 3.68; C39 -2.12 -0.68 2.64; H40 -2.98 -1.20 2.23; C41 -1.66 0.56 2.00; H42 -2.52 1.27 1.94; N43 -0.51 1.08 2.71; C44 -0.21 2.39 2.65; H45 0.51 2.61 1.30; C46 0.93 2.86 3.52; H47 1.30 3.83 3.18; H48 1.74 2.13 3.53; H49 0.57 2.98 4.56; C50 -1.28 3.44 2.47; H51 -1.80 3.59 3.44; H52 -0.83 4.40 2.18; H53 -2.04 3.18 1.72; Si(s) -1.46 0.18 0.02; Si(s) 0.97 2.33 -0.24; H(l) 3.32 2.75 2.23; H(l) -4.57 0.61 2.10; H(l) 2.55 -2.40 1.97"}}, "notes": ["Ni(iPr-dad)2* is bound differently on the clean face (Ni to 1 Si; N to 1 Si (×2); C to 1 Si), so the two faces' values are of unlike states.", "In RPBE the reactant lies above the free molecule at this structure, so barriers and rates from that state mean little there."], "doubts": ["The barrier to getting through the layer from the gas has no estimate here, and may be what limits this step."], "run_times": ["a search for a fragment's layers with the learned potential PET-MAD (200 atoms): 7,613 s on 16 vCPUs (AMD EPYC).", "anneals by molecular dynamics, and relaxations with a learned potential, and not DFT (144 atoms): 77 s on one shared H100.", "relaxations with a learned potential, and not DFT (144 atoms): 1 s on one shared H100.", "rev-vdW-DF2 relaxation of a slab in our DFT code, 4 runs (144 atoms): 240 to 628 s each on 16 vCPUs (AMD EPYC, Intel Xeon).", "rev-vdW-DF2 single point on a slab in our DFT code, with a search for lower electronic states, 3 runs (144 atoms): 154 to 675 s each on 16 vCPUs (AMD EPYC, Intel Xeon).", "a search for a fragment's poses with the learned potential PET-MAD (173 atoms): 2,710 s on 16 vCPUs (Intel Xeon).", "a search for a step's saddles with the learned potential PET-MAD, 2 runs (173 to 197 atoms): 2,433 to 3,965 s each on 16 vCPUs (AMD EPYC).", "a search for a fragment's poses among spectators with the learned potential PET-MAD (197 atoms): 2,173 s on 16 vCPUs (Intel Xeon).", "rev-vdW-DF2 search for a saddle and its ends in our DFT code, with the learned potential PET-MAD choosing the steps (197 atoms): 8,389 s on 16 vCPUs (Intel Xeon).", "r²SCAN+rVV10 single point on a slab in our DFT code, with a search for lower electronic states (144 atoms): 481 s on 16 vCPUs (Intel Xeon).", "optB88-vdW single point on a slab in our DFT code, with a search for lower electronic states (144 atoms): 101 s on 16 vCPUs (AMD EPYC).", "RPBE single point on a slab in our DFT code, with a search for lower electronic states (144 atoms): 178 s on 16 vCPUs (Intel Xeon).", "rev-vdW-DF2 single point on a slab in our DFT code, with a search for lower electronic states (197 atoms): 509 s on 32 vCPUs (Intel Xeon).", "r²SCAN+rVV10 single point on a slab in our DFT code, with a search for lower electronic states (197 atoms): 584 s on 32 vCPUs (AMD EPYC).", "optB88-vdW single point on a slab in our DFT code, with a search for lower electronic states (197 atoms): 415 s on 32 vCPUs (Intel Xeon).", "RPBE single point on a slab in our DFT code, with a search for lower electronic states (197 atoms): 395 s on 32 vCPUs (Intel Xeon).", "rev-vdW-DF2 force constants of an adsorbate by finite differences in our DFT code, 9 runs (197 atoms): 2,373 to 8,476 s each on 16 vCPUs (Intel Xeon)."]}